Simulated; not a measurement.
{"formula": "SrAu2GeSe4", "space_group": "I222", "property": "effective masses", "method": {"name": "r²SCAN+rVV10 without spin–orbit coupling or phonons, as the bare bands' conductivity masses, averaged over each edge's carriers at 300 K", "program": "The DFT code and BoltzTraP2 26.3.1", "known_error": "In our tests against HSE06 with spin–orbit coupling, r²SCAN's mean masses were 8% off for the electrons of 12 semiconductors and 13% off for the holes of nine, which were mostly too light."}, "notes": ["A carrier's mass is the harmonic mean over directions.", "The distance to the next band is the least at one k-point, among the states within 0.1 eV of the edge.", "Spin–orbit coupling on its heavy atoms can change the masses markedly.", "Coordinates of k are in the reciprocal axes of the conventional cell."], "caution": "The crystal's structure or ground state is in some doubt; see the notes after the results.", "values": {"electron_mass_mₑ": 0.47, "electron_masses_by_direction_mₑ": {"along b": 0.41, "along a": 0.48, "along c": 0.55}, "electron_density_of_states_mass_mₑ": 0.48, "effective_density_of_conduction_states_at_300_K_per_cm3": 8.3e+18, "conduction_bottom_at": "zone-boundary point k = (0, 0, 1)", "distance_to_the_next_conduction_band_eV": 1.51, "hole_mass_mₑ": 0.5, "hole_masses_by_direction_mₑ": {"along c": 0.29, "along b": 0.49, "along a": 1.9}, "hole_density_of_states_mass_mₑ": 0.68, "effective_density_of_valence_states_at_300_K_per_cm3": 1.4e+19, "valence_top_at": "zone-boundary point k = (0, 0, 1)", "distance_to_the_next_valence_band_eV": 0.98}, "structure": {"cell": {"a": 6.666, "b": 7.751, "c": 8.175}, "sites": [["Sr", "2a", 0, 0, 0], ["Au", "4h", 0.5, 0.3103, 0], ["Ge", "2d", 0, 0.5, 0], ["Se", "8k", 0.2009, 0.3219, 0.1726]], "relaxed_in": "r²SCAN+rVV10", "starting_structure": "a calculated one, made by putting other elements into a structure from the Materials Project or the Crystallography Open Database and relaxing it with the learned potential PET-OMat"}, "ground_state": {"method": "r²SCAN+rVV10", "program": "dft", "energy_above_hull_meV_per_atom": 33, "magnetic_order": "none"}, "notes_on_the_results": {"notes": ["The remaining notes are on the crystal's structure and ground state.", "At its size, the gap in r²SCAN+rVV10 is typically 20 to 40% too narrow, by our tests, and can be under half the real one."]}, "run_times": {"this_property": ["r²SCAN+rVV10 single point with band energies (8 atoms, 108 k-points, bands at 51 k-points): 20 s on 4 vCPUs (AMD EPYC).", "r²SCAN+rVV10 single point with band energies, 5 runs (8 atoms, 108 k-points): from 14 s (bands at 140 k-points) to 22 s (bands at 320 k-points) on 16 vCPUs (AMD EPYC), summing to 94 s.", "BoltzTraP2, band interpolation and Boltzmann transport (8 atoms, 2 bands, 585 irreducible k-points): 19 s on 4 vCPUs (AMD EPYC).", "Together these used 28 vCPU-minutes."]}}